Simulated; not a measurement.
{"formula": "C8H5NO5", "space_group": "P2_1/c", "property": "refractive index and optical absorption", "method": {"name": "r²SCAN+rVV10 by independent particles, moved to HSE06's gap, without excitons, local fields, phonons or spin–orbit coupling", "program": "dft", "known_error": "In our tests on three crystals of molecules or rare-gas atoms the refractive index was 6 to 9% too high, partly because their relaxed cells are denser than the measured ones."}, "notes": ["Local fields, which are strong in a molecule or a molecular ion, would lower the index most along its bonds, and can halve the birefringence, though they hardly changed a carbonate's.", "The onsets rest on HSE06's gap, which is too narrow in such crystals, and leave out excitons, which lower a real edge and so take back much of that error, or reverse it. In our two tests, that gap lay 0.3 and 0.4 eV above the measured edge of absorption.", "The remaining notes are on the crystal's structure and ground state.", "In a crystal of molecules, the gap in r²SCAN+rVV10 was typically 35 to 45% narrower than by G₀W₀ in our tests."], "values": {"refractive_index_at_long_wavelengths": 1.89, "electronic_permittivity": 3.59, "refractive_index_at_589_nm": 2.02, "refractive_index_at_589_nm_by_polarisation": {"at 32° from c": 1.56, "along b": 2.12, "at 22° from a": 2.31}, "birefringence_at_long_wavelengths": 0.565, "birefringence_at_589_nm": 0.75, "abbe_number": 7.2, "onset_of_direct_absorption_at_1_per_μm_eV": 3.06, "onset_above_band_gap_eV": 0.01, "onset_of_direct_absorption_at_10_per_μm_eV": 3.07, "direct_absorption_at_589_nm_per_μm": 0, "efficiency_of_an_ideal_solar_cell_0.5_μm_thick_by_direct_absorption_percent": 4.0}, "structure": {"cell": {"a": 7.42, "b": 14.047, "c": 7.065, "beta": 99.81}, "sites": [["C", "4e", 0.0127, 0.0779, 0.2834], ["C", "4e", 0.0335, 0.7463, 0.1409], ["C", "4e", 0.0865, 0.6499, 0.1496], ["C", "4e", 0.1278, 0.2346, 0.798], ["C", "4e", 0.1782, 0.0993, 0.2212], ["C", "4e", 0.2327, 0.1942, 0.2317], ["C", "4e", 0.2863, 0.0263, 0.1441], ["C", "4e", 0.382, 0.1679, 0.727], ["H", "4e", 0.0361, 0.5052, 0.2223], ["H", "4e", 0.1178, 0.6988, 0.594], ["H", "4e", 0.3957, 0.1247, 0.6029], ["H", "4e", 0.4165, 0.0512, 0.1052], ["H", "4e", 0.4939, 0.1567, 0.8468], ["O", "4e", 0.209, 0.1489, 0.7852], ["O", "4e", 0.2393, 0.5565, 0.6225], ["O", "4e", 0.3179, 0.5457, 0.1089], ["O", "4e", 0.3285, 0.6899, 0.0022], ["O", "4e", 0.3795, 0.2322, 0.1742], ["N", "4e", 0.2553, 0.6267, 0.0827]], "relaxed_in": "r²SCAN+rVV10", "starting_structure": "a measured one from the Crystallography Open Database"}, "ground_state": {"method": "r²SCAN+rVV10", "program": "dft", "energy_above_hull_meV_per_atom": 462, "magnetic_order": "none"}, "notes_on_the_results": {"notes": ["Every transition is moved up by 0.86 eV, which makes the least direct gap 3.06 eV, as in HSE06. That is also its band gap, to within 0.02 eV.", "The transition across r²SCAN+rVV10's least direct gap, at Γ, is weak: its Kane energy 2|p|²/m is 0.15 eV, as a mean over polarisations. Several states lie at each end, and the Kane energy is summed over those at one end. The first transition at that point whose mean Kane energy is 1 eV or more lies 1.39 eV higher. But absorption is strong just above that gap, so the transition across the least direct gap doesn't describe the edge.", "The polarisations' onsets lie close together: their spread, from where one reaches 1 per μm to where all do, is 0.04 eV.", "Up to 10 eV, the mean ε₂, smoothed by 0.1 eV, has 7 peaks, of which the lowest in energy and the most prominent are 4.3 at 3.4 eV, 4.1 at 5.0 eV, 3.1 at 5.5 eV and 2.3 at 6.0 eV.", "Sunlight (AM1.5G) offers 1.6 mA/cm² above the band gap of 3.04 eV, of which a film 500 nm thick on a mirror, with no reflection at its front, absorbs 1.6. With only the radiative loss of a perfect absorber with that gap, a film's efficiency would be 4.0%.", "The remaining notes are on the crystal's structure and ground state.", "Its volume ends 5% smaller than in the measured structure from which it began. The calculation leaves out thermal and zero-point expansion."]}, "run_times": {"this_property": ["HSE06 single point with band energies (76 atoms, 12 k-points, bands at 7 k-points): 57 s on 32 vCPUs (Intel Xeon).", "r²SCAN+rVV10 single point with independent-particle optics (76 atoms, 24 k-points, 12-point k-mesh for the optics, 323 bands, k·p interpolation between the k-points): 68 s on 16 vCPUs (Intel Xeon).", "r²SCAN+rVV10 single point with independent-particle optics (76 atoms, 24 k-points, 1 k-point for the optics, 97 empty bands): 65 s on 16 vCPUs (Intel Xeon).", "Together these used 66 vCPU-minutes."]}}